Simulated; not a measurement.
{"formula": "Rb2NaRhBr6", "space_group": "P-3m1", "property": "effective masses", "method": {"name": "r²SCAN+rVV10 without spin–orbit coupling or phonons, as the bare bands' conductivity masses, averaged over each edge's carriers at 300 K", "program": "The DFT code and BoltzTraP2 26.3.1"}, "notes": ["A carrier's mass is the harmonic mean over directions.", "The distance to the next band is the least at one k-point, among the states within 0.1 eV of the edge.", "The remaining notes are on the crystal's structure and ground state.", "In our tests on compounds of Rh, Ir, Pd, Pt or Au with oxygen or a halogen, the gap in r²SCAN+rVV10 was typically 30 to 50% narrower than HSE06's, which may itself be too wide."], "caution": "Some of these results are doubtful; see the notes after them.", "structure": {"cell": {"a": 7.313, "c": 6.763}, "sites": [["Rb", "2d", "1/3", "2/3", 0.2971], ["Na", "1a", 0, 0, 0], ["Rh", "1b", 0, 0, 0.5], ["Br", "6i", 0.1628, 0.8372, 0.7117]], "relaxed_in": "r²SCAN+rVV10", "starting_structure": "a calculated one, made by putting other elements into a structure from the Materials Project or the Crystallography Open Database and relaxing it with the learned potential PET-OMat"}, "values": {"electron_mass_mₑ": 1.1, "electron_masses_by_direction_mₑ": {"in the ab plane": 0.78, "along c": 12}, "electron_density_of_states_mass_mₑ": 3.4, "effective_density_of_conduction_states_at_300_K_per_cm3": 1.6e+20, "conduction_bottom_at": "L", "distance_to_the_next_conduction_band_eV": 0.44, "hole_mass_mₑ": 4.9, "hole_masses_by_direction_mₑ": {"in the ab plane": 4.6, "along c": 5.6}, "hole_density_of_states_mass_mₑ": 8.0, "effective_density_of_valence_states_at_300_K_per_cm3": 5.7e+20, "valence_top_at": "M", "distance_to_the_next_valence_band_eV": 0.0}, "ground_state": {"method": "r²SCAN+rVV10", "program": "dft", "energy_above_hull_meV_per_atom": 14, "magnetic_order": "none"}, "notes_on_the_results": {"notes": ["The gap of these bands, 1.74 eV, is well under HSE06's with spin–orbit coupling, 2.91, but HSE06 can overstate the gaps of such compounds, so either may be the nearer."], "on_the_method": {"known_error": "We have no test on bands as narrow as its holes', whose masses depend strongly on the functional, and whose real carriers often hop as small polarons."}}, "run_times": {"this_property": ["r²SCAN+rVV10 single point with band energies, 2 runs (10 atoms, 48 k-points): 11 s (bands at 13 k-points) and 16 s (bands at 27 k-points) on 4 vCPUs (Intel Xeon).", "r²SCAN+rVV10 single point with band energies, 4 runs (10 atoms, 48 k-points): from 7 s (bands at 166 k-points) to 25 s (bands at 320 k-points) on 16 vCPUs, summing to 73 s.", "BoltzTraP2, band interpolation and Boltzmann transport (10 atoms, 6 bands, 437 irreducible k-points): 12 s on 4 vCPUs (AMD EPYC).", "Together these used 22 vCPU-minutes."]}}